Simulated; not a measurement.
{"property": "XPS core-level shifts at a defect", "host": "zinc-blende CdTe", "formula": "CdTe", "space_group": "F-43m", "defect": "a vacancy of Cd next to a vacancy of Te", "symbol": "v_Cd–v_Te(0)", "charge": 0, "series": ["Core-level shifts of the host's atoms around native defects in zinc-blende CdTe"], "method": "Every value is calculated by DFT, and not measured, in the plane-wave PAW program VASP 6.6.1. The cell has 216 sites, on a lattice from r²SCAN in our DFT code, with one mean-value k-point, a cutoff of 320 eV and the PAW files Cd and Te_GW. The start is the lowest state of this charge in an earlier search of many sites, shapes and spins, in r²SCAN and HSE06. Its relaxation is in the meta-GGA r²SCAN, as a closed shell. That state's bonds, charges and core levels are used to choose at most three atoms, within 5.5 Å of the defect. On that structure, r²SCAN, the screened hybrid HSE06 and the GGA PBEsol give each one's binding energy as the difference of two total energies (ΔSCF), without and with a whole core hole. Its electron leaves the cell, the valence electrons relax, and the atoms and the other core electrons are held. The hole has no spin, and there is no spin–orbit coupling. Such an energy holds a constant of the PAW file, so only its shift is given, from a reference in the same supercell. Our own code aligns each cell with the perfect one by its far atoms' core levels, and takes out the potential of a charged defect's images, as Kumagai and Oba's point charges (Phys. Rev. B 89, 195205) in the crystal's calculated static permittivity. Bader charges are from critic2, with the smooth valence density summed in the whole density's basins, so they can differ from all-electron ones. The warm-ups start from neutral atoms' density, which in a charged cell draws a harmless warning from VASP's mixer (BRMIX).", "definitions": "A positive shift is to a higher binding energy. It's that between two peaks of one sample, with one Fermi level, in the limit of few defects. A defect that moves the Fermi level also moves all the peaks together, which isn't counted. A charged defect's own potential is counted, with no screening by free carriers or by a nearby defect of the other sign. The initial-state part is from the Kohn–Sham core level in the ground state, and the screening part is the rest, which is negative where the electrons screen the hole better than at the reference. The final state is the one that an SCF with a closed shell reached, and there are no satellites, widths or intensities. Few atoms lie beside a dilute defect, so a shift doesn't show that its peak could be seen. A small v is a vacancy.", "lab_check": "This method missed its lab check, whose mark was a mean miss of 25%. On 36 shifts of a host's atom with one or two known bonds changed, r²SCAN's mean miss was 0.63 eV, or 56% of the measured shifts' mean size (59% in HSE06 and 52% in PBEsol). Of the 34 that were measured at 0.3 eV or more, it gave 33 the right sign and 1 almost no shift, but it gave the smaller shift of Si–H in silicon the wrong sign. All are lines of O, C, Si, Ge or As, so no metal's line was checked, and none was measured at a lone defect in a bulk crystal. They are of the same bond at a surface, at an interface or in a film, where its strain, screening and charge differ. Our shift was too large in 13 of the 14 where our defect was charged (mostly O–H), and too small in 15 of the 22 where it was neutral. On 6 shifts between two forms of a guest, mostly in heavily doped or implanted samples, r²SCAN's mean miss was 2.55 eV (89%), with every sign right. Most of that miss is from two shifts in SiO₂ between forms of opposite charge, which it made about 2.5 times too large.", "known_error": "In our tests in r²SCAN, a cell about twice as large moved 35 shifts at 16 charged defects by a mean 0.02 eV (1.5% of their mean size) and at most 0.08, and 12 shifts at 6 neutral ones by a mean 0.04 eV (6%) and at most 0.15, at a deep defect in silicon. A cutoff of 600 eV with harder PAW files for the light elements moved 20 shifts by a mean 0.01 eV (0.7%). Like atoms' core levels in the perfect cells differ by up to 0.04 eV, and mostly by under 0.01, so a shift of under 0.1 eV means little. Searching 61 defects again, with three times the random moves, found a lower state at 7 of their 183 stable charges (4%).", "lines": [{"line": "Cd 3d", "atom": "Cd6", "which": "the Cd whose bonds the defect changes most, or one of several such, which is on or near a site of its own, 3.5 Å from the nearest part of the defect", "neighbours_in_r²SCAN": "3 Te at 2.76 to 2.78 Å", "Bader_charge_in_r²SCAN_e": 0.57, "against": "the line of Cd in the perfect crystal", "shift_eV": {"r²SCAN": 0.53, "HSE06": 0.56, "PBEsol": 0.48}, "agreement_between_methods": "The three methods agree on the sign. They span 0.08 eV, or 15% of their mean size.", "parts_in_r²SCAN_eV": {"initial_state": 0.45, "screening": 0.08}, "alignment_and_images_included_in_r²SCAN_eV": -0.07, "reference_sites_in_r²SCAN": [{"neighbours": "4 Te at 2.84 Å", "Bader_charge_e": 0.6}]}, {"line": "Te 3d", "atom": "Te1", "which": "the Te whose bonds the defect changes most, or one of several such, which is on or near a site of its own, 2.5 Å from the nearest part of the defect", "neighbours_in_r²SCAN": "3 Cd at 2.77 to 2.79 Å", "Bader_charge_in_r²SCAN_e": -0.53, "against": "the line of Te in the perfect crystal", "shift_eV": {"r²SCAN": -0.51, "HSE06": -0.54, "PBEsol": -0.46}, "agreement_between_methods": "The three methods agree on the sign. They span 0.08 eV, or 16% of their mean size.", "parts_in_r²SCAN_eV": {"initial_state": -0.54, "screening": 0.03}, "alignment_and_images_included_in_r²SCAN_eV": -0.07, "reference_sites_in_r²SCAN": [{"neighbours": "4 Cd at 2.84 Å", "Bader_charge_e": -0.6}]}, {"line": "Cd 3d", "atom": "Cd9", "which": "of the Cd at and around the defect, the one with the largest negative initial-state shift, which is on or near a site of its own, 4.5 Å from the nearest part of the defect", "neighbours_in_r²SCAN": "4 Te at 2.79 to 2.87 Å", "Bader_charge_in_r²SCAN_e": 0.59, "against": "the line of Cd in the perfect crystal", "shift_eV": {"r²SCAN": -0.25, "HSE06": -0.26, "PBEsol": -0.22}, "agreement_between_methods": "The three methods agree on the sign. They span 0.04 eV, or 16% of their mean size.", "parts_in_r²SCAN_eV": {"initial_state": -0.26, "screening": 0.01}, "alignment_and_images_included_in_r²SCAN_eV": -0.07, "reference_sites_in_r²SCAN": [{"neighbours": "4 Te at 2.84 Å", "Bader_charge_e": 0.6}]}], "structure_in_r²SCAN": {"shape": "A 4-fold site of Te is empty. A 4-fold site of Cd is empty. The two empty sites are 2.84 Å apart.", "largest_force_eV_per_Å": 0.02, "triplet_above_the_closed_shell_at_this_structure_and_k_point_eV": 1.61, "nearest_and_most_shifted_atoms": {"columns": "atom, x, y and z (Å from the defect's middle), Bader charge (e), and initial-state shift (eV; Cd 3d and Te 3d) from its own site in the perfect crystal, or for one of the defect's own atoms from its reference", "rows": ["Te1 -0.658 -2.283 2.282 -0.53 -0.54", "Te2 2.283 -2.282 -0.658 -0.52 -0.53", "Te3 2.283 0.658 2.283 -0.53 -0.53", "Cd4 -2.837 2.838 1.267 +0.57 +0.45", "Cd5 -2.837 -1.267 -2.837 +0.57 +0.45", "Cd6 1.267 2.838 -2.838 +0.57 +0.45", "Cd7 3.996 -3.995 0.735 +0.59 -0.26", "Cd8 0.734 -3.996 3.996 +0.59 -0.26", "Cd9 3.996 -0.734 3.996 +0.59 -0.26", "Cd10 -2.313 -0.977 4.078 +0.58 -0.17", "Cd11 4.078 2.313 0.977 +0.58 -0.17", "Cd12 0.978 -4.078 -2.313 +0.58 -0.17", "Cd13 4.078 -0.978 -2.313 +0.58 -0.17", "Cd14 -2.313 -4.079 0.977 +0.58 -0.17", "Cd15 0.978 2.313 4.078 +0.58 -0.17", "Te16 -4.114 0.845 -4.114 -0.59 +0.24"]}, "primitive_cell_Å": ["3.2787 -3.2787 0.0000", "-3.2787 0.0000 -3.2787", "3.2787 3.2787 0.0000"], "supercell_matrix": [[-3, -6, -3], [-3, 0, 3], [-3, 0, -3]], "nearest_image_Å": 19.7}, "run_times": ["r²SCAN relaxation in VASP, with core levels and a triplet's single point (214 atoms): 3,179 s on 16 vCPUs (AMD EPYC).", "r²SCAN relaxation of the perfect cell in VASP, with core levels (216 atoms): 1,719 s on 16 vCPUs (AMD EPYC).", "r²SCAN single point in VASP, and its Bader charges in critic2, 2 runs (214 to 216 atoms): 953 to 2,111 s each on 16 vCPUs (AMD EPYC, Intel Xeon).", "r²SCAN single points without a core hole and with each, in VASP, from a semilocal warm-up, 3 runs (214 to 216 atoms): 1,744 to 5,930 s each on 16 vCPUs (Intel Xeon).", "HSE06 single point without a core hole, in VASP, from a semilocal warm-up, 2 runs (214 to 216 atoms): 5,432 to 9,157 s each on 16 vCPUs (AMD EPYC, Intel Xeon).", "HSE06 single point with a core hole, in VASP, from a semilocal warm-up, 5 runs (214 to 216 atoms): 4,794 to 8,454 s each on 16 vCPUs (AMD EPYC, Intel Xeon).", "PBEsol single points without a core hole and with each, in VASP, from a semilocal warm-up, 3 runs (214 to 216 atoms): 1,318 to 4,000 s each on 16 vCPUs (AMD EPYC, Intel Xeon).", "PBEsol single point without a core hole, in VASP, from a semilocal warm-up (216 atoms): 646 s on 16 vCPUs (Intel Xeon)."]}